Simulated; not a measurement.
{"formula": "KZnBr3·2H2O", "space_group": "P2_1/c", "property": "elastic stiffness", "method": {"name": "r²SCAN, from the stresses under strains of about 1% with the atoms relaxed, at 0 K", "program": "dft", "known_error": "In our tests of r²SCAN on semiconductors and insulators without moments, the bulk modulus was typically 6% from the measured one (167 crystals), and the shear modulus 4%, mostly too high (57)."}, "notes": ["The constants are the independent ones, in Voigt's notation, with x along a and y in the plane of a and b.", "The first three moduli are a polycrystal's, as Hill's means of Reuss's and Voigt's bounds, and they give the sound speeds and the Debye temperature. The hydrostatic bulk modulus is a single crystal's, in the limit of zero pressure. The minimum conductivity is Cahill's estimate of what vibrations alone would carry in the same solid fully disordered, at high temperature, and isn't the crystal's.", "An elastically stable crystal can still have unstable vibrations.", "The remaining notes are on the crystal's structure and ground state.", "The gap in r²SCAN is typically 20 to 30% too narrow, by our tests."], "structure": {"cell": {"a": 6.663, "b": 12.352, "c": 11.109, "beta": 116.49}, "sites": [["K", "4e", 0.2322, 0.1708, 0.4955], ["Zn", "4e", 0.502, 0.0743, 0.2422], ["O", "4e", 0.0777, 0.6855, 0.6813], ["O", "4e", 0.4009, 0.6879, 0.3531], ["H", "4e", -0.0018, 0.6383, 0.7149], ["H", "4e", 0.1457, 0.6373, 0.6411], ["H", "4e", 0.2739, 0.7353, 0.2936], ["H", "4e", 0.3632, 0.6584, 0.4215], ["Br", "4e", 0.1139, 0.107, 0.1698], ["Br", "4e", 0.2719, 0.6029, 0.0228], ["Br", "4e", 0.4266, 0.0996, 0.8267]], "relaxed_in": "r²SCAN", "starting_structure": "a calculated one from the Materials Project"}, "values": {"bulk_modulus_GPa": 14.0, "shear_modulus_GPa": 6.4, "young_modulus_GPa": 16.6, "poisson_ratio": 0.3, "elastically_stable": true, "elastic_constants_GPa": {"C11": 25.6, "C12": 9.7, "C13": 7.8, "C22": 23.2, "C23": 9.8, "C33": 22.8, "C44": 6.0, "C55": 4.7, "C66": 7.6, "C15": 0.9, "C25": 0.5, "C35": -2.0, "C46": 0.4}, "density_g_per_cm3": 3.09, "hydrostatic_bulk_modulus_GPa": 14.0, "bulk_modulus_bounds_GPa": [14.0, 14.0], "shear_modulus_bounds_GPa": [6.1, 6.6], "universal_anisotropy_index": 0.38, "bulk_over_shear_modulus": 2.19, "young_moduli_along_x_y_z_GPa": [20.5, 17.0, 16.9], "linear_compressibilities_along_x_y_z_per_TPa": [22.2, 22.3, 27.1], "longitudinal_sound_speed_km_per_s": 2.7, "transverse_sound_speed_km_per_s": 1.44, "mean_sound_speed_km_per_s": 1.61, "debye_temperature_K": 181, "minimum_lattice_thermal_conductivity_W_per_m_K": 0.44}, "measured": ["Measured on KZnBr3(H2O)2 (β, P212121): density 3 g/cm³ (single crystal, directly measured density).", "Measured on KZnBr3(H2O)2 (β, P212121): density 3.054 g/cm³ (single crystal, X-ray density)."], "ground_state": {"method": "r²SCAN", "program": "dft", "energy_above_hull_meV_per_atom": 0, "magnetic_order": "none"}, "run_times": {"this_property": ["r²SCAN relaxation in a fixed cell for the elastic constants, 9 runs (44 atoms, 24 k-points): from 32 s (5 steps) to 76 s (7 steps) on 16 vCPUs (AMD EPYC), summing to 7.5 min."]}}